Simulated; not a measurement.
{"formula": "Hf2ON2", "space_group": "P1", "property": "refractive index and optical absorption", "method": {"name": "r²SCAN by independent particles, moved to HSE06's gap, without excitons, local fields, phonons or spin–orbit coupling", "program": "dft", "known_error": "In our tests on 54 crystals with direct gaps over 1.2 eV, it missed the refractive index measured below the gap by 3% on average, while Abbe numbers were about a quarter too high, and absorption near the edge was often only half the measured."}, "notes": ["The onsets share the error of HSE06's gap. In our tests on 150 semiconductors to which it gave 1 to 4 eV, HSE06 missed the measured gap by 0.3 eV on average, and was up to about 1 eV too narrow in ionic ones.", "The remaining notes are on the crystal's structure and ground state.", "The gap in r²SCAN is typically 20 to 30% too narrow, by our tests."], "structure": {"cell": {"a": 8.7, "b": 8.702, "c": 8.703, "alpha": 109.52, "beta": 109.36, "gamma": 109.45}, "sites": [["Hf", "1a", 0, 0, 0], ["Hf", "1a", 0.0058, 0.5064, 0.5041], ["Hf", "1a", 0.0449, 0.2821, 0.8274], ["Hf", "1a", 0.2334, 0.2582, 0.548], ["Hf", "1a", 0.2487, 0.0335, 0.7781], ["Hf", "1a", 0.2544, 0.5417, 0.3023], ["Hf", "1a", 0.2888, 0.8242, 0.0372], ["Hf", "1a", 0.4664, 0.7825, 0.75], ["Hf", "1a", 0.5027, 0.0713, 0.5673], ["Hf", "1a", 0.5104, 0.5772, 0.0725], ["Hf", "1a", 0.548, 0.2901, 0.3308], ["Hf", "1a", 0.7249, 0.7592, 0.5415], ["Hf", "1a", 0.7411, 0.0271, 0.2806], ["Hf", "1a", 0.7587, 0.5492, 0.7838], ["Hf", "1a", 0.8023, 0.3247, 0.0518], ["Hf", "1a", 0.9779, 0.7901, 0.2601], ["O", "1a", 0.2495, 0.574, 0.0541], ["O", "1a", 0.2942, 0.0889, 0.0642], ["O", "1a", 0.4768, 0.4861, 0.2705], ["O", "1a", 0.5314, 0.0781, 0.835], ["O", "1a", 0.7075, 0.519, 0.0121], ["O", "1a", 0.7924, 0.2987, 0.7786], ["O", "1a", 0.9785, 0.274, 0.5646], ["O", "1a", 0.9993, 0.0576, 0.2611], ["N", "1a", 0.0199, 0.2672, 0.063], ["N", "1a", 0.0278, 0.5835, 0.2998], ["N", "1a", 0.0315, 0.7666, 0.0316], ["N", "1a", 0.2119, 0.771, 0.7583], ["N", "1a", 0.2237, 0.9921, 0.5167], ["N", "1a", 0.2646, 0.5023, 0.5278], ["N", "1a", 0.3023, 0.3138, 0.8255], ["N", "1a", 0.4875, 0.3141, 0.5552], ["N", "1a", 0.4949, 0.8102, 0.516], ["N", "1a", 0.5171, 0.0283, 0.322], ["N", "1a", 0.5284, 0.7952, 0.0162], ["N", "1a", 0.7245, 0.7801, 0.8078], ["N", "1a", 0.7455, 0.2608, 0.241], ["N", "1a", 0.769, 0.8071, 0.3315], ["N", "1a", 0.7986, 0.5495, 0.5601], ["N", "1a", 0.9865, 0.0056, 0.7465]], "relaxed_in": "r²SCAN", "starting_structure": "a calculated one from the Materials Project"}, "values": {"refractive_index_at_long_wavelengths": 2.47, "electronic_permittivity": 6.12, "refractive_index_at_589_nm": 2.57, "refractive_index_at_589_nm_by_polarisation": {"at 53° from c": 2.55, "at 46° from b": 2.58, "at 48° from c": 2.58}, "birefringence_at_long_wavelengths": 0.03, "birefringence_at_589_nm": 0.036, "abbe_number": 21, "onset_of_direct_absorption_at_1_per_μm_eV": 3.64, "onset_above_band_gap_eV": 0.53, "onset_of_direct_absorption_at_10_per_μm_eV": 4.25, "direct_absorption_at_589_nm_per_μm": 0, "efficiency_of_an_ideal_solar_cell_0.5_μm_thick_by_direct_absorption_percent": 1.1}, "ground_state": {"method": "r²SCAN", "program": "dft", "energy_above_hull_meV_per_atom": 0, "magnetic_order": "none"}, "notes_on_the_results": {"notes": ["Every transition is moved up by 0.75 eV, which makes the least direct gap 3.26 eV, as in HSE06. The band gap in HSE06 is 3.10 eV, and without phonons nothing is absorbed between the two.", "The transition across r²SCAN's least direct gap, at Γ, is weak: its Kane energy 2|p|²/m is 0.04 eV, as a mean over polarisations. The first transition at that point whose mean Kane energy is 1 eV or more lies 1.53 eV higher.", "Direct absorption that is under 1 per μm, but can still matter in a thick piece, begins at the least direct gap of 3.26 eV.", "Some polarisation reaches 1 per μm at 3.49 eV, and at 3.72 eV all of them do, a spread of 0.22 eV. The first polarisation lies at 41° from a and the last at 33° from b, 85° apart.", "Up to 10 eV, the mean ε₂, smoothed by 0.1 eV, has a peak of 7.1 at 5.5 eV.", "Sunlight (AM1.5G) offers 1.3 mA/cm² above the band gap of 3.10 eV, of which a film 500 nm thick on a mirror, with no reflection at its front, absorbs 0.4 by direct transitions. With only the radiative loss of a perfect absorber with that gap, a film's efficiency would be 1.1%."]}, "run_times": {"this_property": ["HSE06 single point with band energies (40 atoms, 3×3×3 k-mesh, bands at 8 k-points): 2.3 min on 32 vCPUs (AMD EPYC).", "r²SCAN single point with independent-particle optics (40 atoms, 48 k-points, 464 bands, k·p interpolation between the k-points): 3.1 min on 16 vCPUs (AMD EPYC).", "r²SCAN single point with independent-particle optics (40 atoms, 48 k-points, 1 k-point for the optics, 141 empty bands): 88 s on 16 vCPUs (AMD EPYC).", "Together these used 2.4 vCPU-hours."]}}